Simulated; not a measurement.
{"formula": "La3RuAu", "space_group": "Pnma", "property": "Mössbauer parameters", "of": {"nucleus": "197Au"}, "method": {"name": "r²SCAN", "program": "dft", "known_error": "Those of linear gold(I) were 11 to 38% too small, and those of square-planar gold(III) up to 1.9 mm/s off, most of all where the measured one is near zero."}, "notes": ["Spin–orbit coupling is left out, which can move the gradients at and beside Au. In our tests it moved some heavy elements' by next to nothing, and Bi's in Bi₂Se₃ by over half.", "The line was fitted to shifts from −1.47 to +2.45 mm/s, so one outside that range may be further off."], "structure": {"cell": {"a": 8.912, "b": 4.349, "c": 14.952}, "sites": [["La", "4c", 0.004, 0.25, 0.1117], ["La", "4c", 0.1757, 0.25, 0.7009], ["La", "4c", 0.3495, 0.25, 0.9643], ["Ru", "4c", 0.2946, 0.25, 0.5499], ["Au", "4c", 0.1162, 0.25, 0.3124]], "relaxed_in": "r²SCAN", "starting_structure": "a guess, made by putting other elements into another crystal's structure, and relaxing or resizing it with learned potentials"}, "values": {"sites": {"Au": {"isomer_shift_mm_per_s": null, "quadrupole_splitting_mm_per_s": -2.5, "Vzz_1e21_V_per_m2": -22.5, "asymmetry": 0.53, "Vzz_axis": "at 85° to its shortest bond (to La)"}}}, "ground_state": {"method": "r²SCAN", "program": "dft", "energy_above_hull_meV_per_atom": 0, "magnetic_order": "none"}, "notes_on_the_results": {"notes": ["The parameters are for atoms at rest. Velocities are for the γ ray of 77.3 keV. The splitting has the sign of eQVzz, for the ground level's tabulated quadrupole moment Q of +547 mb (Stone, IAEA, INDC(NDS)-0833, 2021).", "At Au the isomer shift comes out as +7.23 mm/s.", "By Löwdin's projections in the DFT code, Au's d orbitals hold 9.61 electrons, and dxy + dx²−y² − (dxz + dyz)/2 − dz² is −0.01, with z along the axis of Vzz. These counts move charge from anions to cations, so they compare only between sites with like neighbours, and to about 0.03 electron. A positive imbalance makes Vzz more positive, but uneven p orbitals, which aren't counted, often outweigh it.", "The isomer shift is against a source in Pt, from the density at the nucleus by a straight line that is fitted to the measured shifts of 12 sites. It misses those by nearly a fifth of their range, so the shift isn't given as a value."]}, "run_times": {"this_property": ["r²SCAN single point with electric field gradients (20 atoms, 300 k-points): 2.5 min on 4 vCPUs (Intel Xeon).", "r²SCAN single point with electric field gradients on a coarser k-mesh as a check (20 atoms, 180 k-points): 2.8 min on 4 vCPUs (Intel Xeon).", "r²SCAN single point (20 atoms, 180 k-points): 70 s on 16 vCPUs (Intel Xeon).", "Together these used 40 vCPU-minutes."]}}